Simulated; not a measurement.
{"series": "Rh(CH2CHCHCH2)(Cp)* → Rh(Cp)* + CH2CHCHCH2* (Cp is cyclopentadienyl, C5H5) on Rh(111)", "what_changes": "the layer that covers the face", "about": "These values are gathered from the members' own records, and the series may have further members that aren't given here. A pair of members is compared in the methods that have both. The methods disagree on it if two put it in opposite orders, each by more than any stated margin, and it's otherwise too close to tell if one is within that margin. Signs are counted likewise. A percentage is null where the mean size is within the margin. Agreement between methods doesn't show that they're right.", "quantities": [{"quantity": "the top above the free molecule, in eV", "methods_and_checks": ["Plane-wave PAW DFT. rev-vdW-DF2 made the structures and vibrations, from starts that learned potentials proposed, and r²SCAN+rVV10, optB88-vdW and RPBE are single points on those structures. optB88-vdW is close kin to rev-vdW-DF2, so their agreement shows little. RPBE has no dispersion, so it binds large fragments too weakly, to the slab and to each other. A star marks what is adsorbed. Energies are electronic, with no zero-point energy unless they say so. PET-MAD ran with D3 dispersion. A covered cell keeps its whole layer, and no barrier to getting through that is counted. Against 15 barriers of small molecules on Ru, Rh, Ir and NiAl, derived from measurements (three are those of functionals that match molecular beams, one of them RPBE), the mean absolute error was 0.41 eV (46% of the mean size) in rev-vdW-DF2, 0.50 (55%) in r²SCAN+rVV10, 0.35 (39%) in optB88-vdW and 0.16 (18%) in RPBE. On average rev-vdW-DF2 put the 7 from the gas 0.56 eV (77%) too low, the 5 splittings on the surface 0.29 eV (31%) too low and the 3 recombinations 0.28 eV (22%) too high. In rev-vdW-DF2, 29 differences between them of over 0.2 eV (0.87 on average) were 58% off, and 86% had the right sign. So rev-vdW-DF2 missed our pass mark (0.2 eV and 25%, with differences under 50% off and 85% right in sign). RPBE met it. Trends between faces are barely tested. No measured case had a halogen, a precursor or a large ligand, or was on Mo or a silicide. That check is of clean faces. Among spectators only two values were checked, water's binding among O on Ru and CO's barrier to burning among O on Rh (with 0.44 of a layer, against the measured 0.5), and the mean absolute error was 0.18 eV (20% of the mean size) in rev-vdW-DF2, 0.33 (37%) in r²SCAN+rVV10, 0.18 (21%) in optB88-vdW and 0.27 (30%) in RPBE. These are too few for a pass."], "members": [{"member": "none", "note": "The reactants are still whole on both sides of this saddle, so it only changes how they're bound.", "rev-vdW-DF2": -2.2, "r²SCAN+rVV10": -2.59, "optB88-vdW": -2.27, "RPBE": 0.0}, {"member": "(Cp)*, 3 in the cell, or 1.9 a nm² (Cp is cyclopentadienyl, C5H5)", "note": "The reactants are still whole on both sides of this saddle, so it only changes how they're bound. Its own record lists doubts.", "rev-vdW-DF2": -0.41, "r²SCAN+rVV10": -0.8, "optB88-vdW": -0.35, "RPBE": 2.91}, {"member": "NH*, 9 in the cell, or 5.7 a nm²", "note": "The reactants are still whole on both sides of this saddle, so it only changes how they're bound. Its own record lists doubts.", "r²SCAN+rVV10": -0.47, "optB88-vdW": -0.23, "RPBE": 2.46}, {"member": "O*, 16 in the cell, or 10.2 a nm²", "note": "Its own record lists doubts.", "rev-vdW-DF2": -0.47, "r²SCAN+rVV10": -0.74, "optB88-vdW": -0.87, "RPBE": 0.94}, {"member": "H*, 20 in the cell, or 12.7 a nm²", "note": "In DFT a rough band between a minimum of the reactants and one of the products showed no saddle above both, so the top is the highest minimum on it. Its own record lists doubts.", "rev-vdW-DF2": -0.31, "r²SCAN+rVV10": -0.51, "optB88-vdW": -0.48, "RPBE": 1.63}]}]}